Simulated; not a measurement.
{"formula": "PdSe2", "space_group": "Pbca", "property": "electric field gradients and quadrupole couplings", "method": {"name": "r²SCAN+rVV10", "program": "dft", "known_error": "In our tests on 74 crystals, 83 quadrupole couplings of various elements lay typically 10% from the measured ones, and within 25% four times in five, though small ones can be far off."}, "notes": ["The gradients are for atoms at rest. Vzz is the tensor's principal value of largest size.", "The remaining notes are on the crystal's structure and ground state.", "A real form can lie above another if it is made at high pressure or temperature. DFT can also misrank two forms, as r²SCAN puts rutile above anatase, and hcp Co above bcc."], "caution": "The crystal's structure or ground state is in some doubt; see the notes after the results.", "values": {"sites": {"Pd": {"Vzz_1e21_V_per_m2": null}, "Se": {"Vzz_1e21_V_per_m2": 36.9, "asymmetry": 0.46, "Vzz_axis": "towards a neighbouring Se"}}}, "structure": {"cell": {"a": 5.772, "b": 5.898, "c": 7.707}, "sites": [["Pd", "4a", 0, 0, 0], ["Se", "8c", 0.1116, 0.1186, 0.4063]], "relaxed_in": "r²SCAN+rVV10", "starting_structure": "a measured one from the Crystallography Open Database"}, "ground_state": {"method": "r²SCAN+rVV10", "program": "dft", "energy_above_hull_meV_per_atom": 9, "magnetic_order": "none"}, "notes_on_the_results": {"notes": ["In 10²¹ V/m², Vzz comes out as −7.7 (asymmetry 0.14) at Pd. That isn't given as a value, since it's what is left of large parts that cancel, on which our codes have disagreed.", "By Löwdin's projections, Se's p orbital along the axis of Vzz holds 1.09 electrons, and the two across it 1.56 each on average. These counts move charge from anions to cations, so they compare only between sites with like neighbours, and to about 0.03 electron. They can explain a change of tens of percent in a gradient, but no smaller one.", "The remaining notes are on the crystal's structure and ground state.", "The crystal lies 9 meV per atom above another structure of this formula, one built by analogy with a form of PtSe₂, in space group P-3m1.", "The ground state's bands, in r²SCAN+rVV10, touch or overlap only slightly, and that functional can close a real gap."]}, "run_times": {"this_property": ["r²SCAN+rVV10 single point with electric field gradients, 2 runs (12 atoms): 16 s (350 k-points) and 28 s (756 k-points) on 16 vCPUs (Intel Xeon).", "r²SCAN+rVV10 single point (12 atoms, 350 k-points): 11 s on 16 vCPUs (AMD EPYC).", "Together these used 15 vCPU-minutes."]}}